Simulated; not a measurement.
{"formula": "Cu2PuO2(PO4)2", "space_group": "C2/m", "property": "Bader charges", "method": {"name": "r²SCAN+U (U = 3 eV on Cu), with Bader's analysis of the density", "program": "our DFT code", "known_error": "In our tests on over 100 crystals, our DFT code's and VASP's mean charges of an element differed by 0.01 e in the median, and by about 0.3 e at most, in perchlorates, where our DFT code's match a calculation with all the electrons."}, "notes": ["Sites are numbered by element in the order of the structure's list, and are given only where an element's atoms differ by 0.05 e or more.", "A Bader charge is not an oxidation state: in a salt it's usually smaller, and in an alloy it also counts how the atoms share the space.", "Our own script averages the atoms' charges, and gives any maximum of the density on a bond between two like atoms of a non-metal or metalloid to those atoms.", "The values leave out spin–orbit coupling.", "The remaining notes are on the crystal's structure and ground state.", "A partly filled 5f shell has several states in r²SCAN, and a calculation can end in one that is up to 0.1 eV per atom above the lowest, with another gap and another ranking of the magnetic orders.", "r²SCAN puts the filled 5f levels of plutonium too high and the empty ones too low, so the real gap may be much wider than r²SCAN's, as it was by 1.5 to 2 eV in our tests of three dioxides.", "r²SCAN+U can choose the wrong magnetic order, or give one to a crystal that really has none."], "caution": "The crystal's structure or ground state is in some doubt; see the notes after the results.", "structure": {"cell": {"a": 14.091, "b": 5.763, "c": 5.035, "beta": 106.64}, "sites": [["Cu", "4e", 0.25, 0.25, 0], ["Pu", "2c", 0, 0, 0.5], ["P", "4i", 0.3491, 0, 0.5786], ["O", "4i", 0.0879, 0, 0.8297], ["O", "4i", 0.2799, 0, 0.2732], ["O", "4i", 0.2804, 0, 0.7734], ["O", "8j", 0.0898, 0.2803, 0.3687]], "relaxed_in": "r²SCAN+U (U = 3 eV on Cu)", "starting_structure": "a guess, made by putting other elements into another crystal's structure, and relaxing or resizing it with learned potentials"}, "values": {"mean_charges_e": {"Cu": 1.32, "Pu": 2.85, "P": 3.89, "O": -1.33}, "charges_of_unlike_sites_e": {"O1": -0.81, "O2": -1.43, "O3": -1.43, "O4": -1.48}, "mean_basin_volumes_Å3": {"Cu": 10.3, "Pu": 14.5, "P": 2.8, "O": 15.2}}, "ground_state": {"method": "r²SCAN+U", "program": "our DFT code", "energy_above_hull_meV_per_atom": 0, "magnetic_order": "antiferromagnetic"}, "notes_on_the_results": {"notes": ["The remaining notes are on the crystal's structure and ground state.", "The ground state's moments on plutonium are the spins alone, without the orbital moments that spin–orbit coupling brings. The real moments on plutonium, and their order, may be quite different, or they may vanish."]}, "run_times": {"this_property": ["Our DFT code, r²SCAN+U single point with Bader charges (30 atoms, 120 k-points, spin-polarised): 3.4 min on 16 vCPUs (Intel Xeon)."]}}